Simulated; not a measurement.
{"step": "SiClI3* → SiI3* + Cl*", "face": "C54-TiSi₂(111)", "about": "Part of a network of reactions for the thermal atomic layer deposition of TiSi2 on itself. The slab was cut from the crystal at rev-vdW-DF2's lattice (a = 4.805, b = 8.267, c = 8.541 Å), and is 6.9 Å thick, with its lowest 42% of atoms held and Si outermost. In rev-vdW-DF2 it had the lowest surface energy of 26 endings of 9 low-index faces that aren't polar, each in its smallest cell, at chemical potentials midway between those of the film's equilibria with its two neighbouring solids. In rev-vdW-DF2's tests of this slab with Cl, CO and an adatom, a finer k-mesh than the energies' moved an energy of adsorption by up to 0.01 eV (1.1%), a wider cell (where the site was the same) by 0.006 eV (0.5%), and more held layers by 0.04 eV (3.5%), where the percentages are of those energies' mean size. The film is taken to be this form of the crystal, though it may grow in another, or be amorphous.", "method": "Plane-wave PAW DFT in our DFT code. rev-vdW-DF2 made the structures and vibrations, from starts that learned potentials proposed, and r²SCAN+rVV10, optB88-vdW and RPBE are single points on those structures. optB88-vdW is close kin to rev-vdW-DF2, so their agreement shows little, and RPBE has no dispersion, so it binds large fragments too weakly. A star marks what is adsorbed. Each fragment is alone in its cell on a clean face, where a film that grows is crowded and rough. Energies are electronic, with no zero-point energy unless they say so. The slab is Ti24Si48, with its lowest 30 atoms held, in a cell of 1.36 nm² by 25 Å, with a dipole correction. Its k-mesh is 2×2 shifted for structures and 3×3 for energies, which are extrapolated from a Gaussian smearing of 0.2 eV. Each energy had a search for lower electronic states. rev-vdW-DF2's also tested for a magnet, and the other methods have spin only where it found one. Wavenumbers are with the slab held still, so by the reduced mass the stretch of a bond to one of its atoms is too low, by up to about half where that atom is much the lighter. Reactants and products are each at their lowest found, and apart, from runs that aren't among those timed here. For a metal complex that any cycle doses, a whole silane, H2, O2, O3 and N2O, that is only among the forms in which it lands from the gas. Free molecules and solids were relaxed in rev-vdW-DF2 too, in cells and meshes of their own, and each method has one cutoff for them and the slab. Atoms count as bonded within 1.22 times the sum of their covalent radii plus 0.1 Å, and hollows of different stacking aren't told apart.", "search": "The learned potential PET-MAD began 36 scans and 80 guesses with the bonds half made, and refined the lowest. Another learned potential climbed from 32 copies of the lowest tops. DFT tried 3 of the lowest paths, and a lower one may exist. Moves between sites and conformers are taken to be faster than the step. One calculator jumped between all these structures, which is the likely cause of any warning on its trajectory's energy.", "known_errors": ["Against 15 barriers of small molecules on Ru, Rh, Ir and NiAl, derived from measurements (three are those of functionals that match molecular beams, one of them RPBE), the mean absolute error was 0.41 eV (46% of the mean size) in rev-vdW-DF2, 0.50 (55%) in r²SCAN+rVV10, 0.35 (39%) in optB88-vdW and 0.16 (18%) in RPBE. On average rev-vdW-DF2 put the 7 from the gas 0.56 eV (77%) too low, the 5 splittings on the surface 0.29 eV (31%) too low and the 3 recombinations 0.28 eV (22%) too high. In rev-vdW-DF2, 29 differences between them of over 0.2 eV (0.87 on average) were 58% off, and 86% had the right sign. So rev-vdW-DF2 missed our pass mark (0.2 eV and 25%, with differences under 50% off and 85% right in sign). RPBE met it. Trends between faces are barely tested. No measured case had a halogen, a precursor or a large ligand, or was on Mo or a silicide.", "A random 162 steps were searched again on PET-MAD alone, about three times as hard and from another seed. In rev-vdW-DF2 its top was over 0.1 eV lower (about 14% of a typical barrier) in 24, and that much higher in 11. Only 10 of the lower ones were converged saddles that lead to the products, and those were at most 0.5 eV lower.", "As a test of the program alone, VASP made r²SCAN+rVV10 single points on the same structures for 1099 steps of smaller fragments without spin. Its barriers differed from our DFT code's by a mean 0.004 eV (0.6% of their mean size), and by at most 0.03."], "outcome": "On the lowest proposed path DFT couldn't converge this step's saddle, so the barrier is only an estimate, which may be too high or too low. The top is no stationary point: DFT relaxed it with its reacting coordinates held where PET-MAD's path was highest, and with springs on any other bond within the adsorbate that was about to part. Its distances from the slab were held too, as a first relaxation slid away from that point or was otherwise unsound. ", "reaction_energy_eV": {"rev-vdW-DF2": -0.97, "r²SCAN+rVV10": -0.89, "optB88-vdW": -0.89, "RPBE": -0.71, "range": "0.26 eV, 30% of their mean size (0.08 eV without RPBE)", "signs": "agree"}, "in_rev-vdW-DF2": {"apart": {"SiClI3*": "I to 1 Ti", "Cl*": "Cl to 1 Si and 1 Ti", "SiI3*": "I to 1 Si; Si to 1 Si and 1 Ti"}, "at_the_top": {"bonds_to_the_slab_Å": {"I5–Ti(s)": [2.94], "I5–Si(s)": [3.1]}, "own_bonds_Å": {"Cl1–Si2": 2.17, "Si2–I3": 2.45, "Si2–I4": 2.48, "Si2–I5": 2.6}, "bader_charge_e": -0.22, "bader_charges_e": {"Cl1": -0.71, "Si2": 1.55, "I3": -0.41, "I4": -0.38, "I5": -0.27}, "work_function_eV": {"clean": 4.68, "with_it": 4.58}, "d_band_centre_of_the_bonded_atoms_when_clean_eV": 1.13, "largest_move_of_a_slab_atom_Å": 0.13, "wavenumbers_cm-1": "4i 15 23 25 38 42 63 80 88 101 123 159 341 377 381", "structure_Å": "Cl1 0.00 0.00 2.16; Si2 -1.94 -0.03 3.13; I3 -1.55 -0.87 5.40; I4 -2.83 2.28 3.20; I5 -3.58 -1.74 2.05; Ti(s) -3.61 -1.46 -0.87; Si(s) -5.31 -3.24 -0.03"}}, "notes": ["SiClI3* is taken as it lands from the gas, with no full bond from its Si to the slab. A form with one may be much lower, and may be the one in which it lands on another face.", "In RPBE the reactant lies above the free molecule at this structure, so that method's rates here mean little."], "run_times": ["a search for a fragment's poses with the learned potential PET-MAD (77 atoms): 489 s on 16 vCPUs (AMD EPYC).", "a search for a step's saddles with the learned potential PET-MAD (77 atoms): 2,977 s on 16 vCPUs (AMD EPYC).", "rev-vdW-DF2 search for a saddle and its ends in our DFT code, with the learned potential PET-MAD choosing the steps (77 atoms): 2,897 s on 16 vCPUs (AMD EPYC).", "rev-vdW-DF2 relaxation of a slab in our DFT code (72 atoms): 25 s on 16 vCPUs (AMD EPYC).", "rev-vdW-DF2 single point on a slab in our DFT code, with a search for lower electronic states, 3 runs (72 to 77 atoms): 14 to 566 s each on 16 vCPUs (AMD EPYC, Intel Xeon).", "r²SCAN+rVV10 single point on a slab in our DFT code, with a search for lower electronic states, 2 runs (72 to 77 atoms): 85 to 156 s each on 16 vCPUs (AMD EPYC).", "optB88-vdW single point on a slab in our DFT code, with a search for lower electronic states, 2 runs (72 to 77 atoms): 27 to 71 s each on 16 vCPUs (AMD EPYC).", "RPBE single point on a slab in our DFT code, with a search for lower electronic states, 2 runs (72 to 77 atoms): 19 to 56 s each on 16 vCPUs (AMD EPYC).", "searches for saddles and their ends with a learned potential, and not DFT (77 atoms): 16 s on one shared H100.", "rev-vdW-DF2 relaxation of a held top in our DFT code, with the learned potential PET-MAD choosing the steps (77 atoms): 81 s on 16 vCPUs (AMD EPYC).", "rev-vdW-DF2 force constants of an adsorbate by finite differences in our DFT code (77 atoms): 386 s on 16 vCPUs (AMD EPYC)."]}